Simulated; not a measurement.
{"formula": "ZrNbB4", "space_group": "Immm", "property": "electric field gradients and quadrupole couplings", "method": {"name": "r²SCAN", "program": "dft", "known_error": "In our tests on 74 crystals, 83 quadrupole couplings of various elements lay typically 10% from the measured ones, and within 25% four times in five, though small ones can be far off."}, "notes": ["The gradients are for atoms at rest. Vzz is the tensor's principal value of largest size. A coupling is the size of eQVzz/h, for the isotope's tabulated quadrupole moment Q (Stone, IAEA, INDC(NDS)-0833, 2021)."], "caution": "Some of these results are doubtful; see the notes after them.", "structure": {"cell": {"a": 3.137, "b": 5.42, "c": 6.866}, "sites": [["Zr", "2a", 0, 0, 0], ["Nb", "2c", 0.5, 0.5, 0], ["B", "8l", 0, 0.3338, 0.2492]], "relaxed_in": "r²SCAN", "starting_structure": "a calculated one from the Open Quantum Materials Database"}, "values": {"sites": {"Zr": {"Vzz_1e21_V_per_m2": 4.31, "asymmetry": 0.15, "isotope": "91Zr", "quadrupole_coupling_size_MHz": 18.4, "highest_NQR_line_MHz": 5.48}, "Nb": {"Vzz_1e21_V_per_m2": 4.55, "asymmetry": 0.1, "isotope": "93Nb", "quadrupole_coupling_size_MHz": 35.2, "highest_NQR_line_MHz": 5.87}, "B": {"Vzz_1e21_V_per_m2": 0.22, "asymmetry": 0.91, "Vzz_axis": "at 56° to its shortest bond (to B)", "isotope": "11B", "quadrupole_coupling_size_MHz": 0.215, "highest_NQR_line_MHz": 0.122}}}, "ground_state": {"method": "r²SCAN", "program": "dft", "energy_above_hull_meV_per_atom": 6, "magnetic_order": "none"}, "notes_on_the_results": {"notes": ["By Löwdin's projections, B's p orbital along the axis of Vzz holds 0.88 electrons, and the two across it 0.86 each on average. These counts move charge from anions to cations, so they compare only between sites with like neighbours, and to about 0.03 electron. In our tests an imbalance of under 0.2 electron followed the gradient poorly.", "At Zr and Nb, a coarser mesh of k-points may change the gradient by up to a quarter, or by 0.04 × 10²¹ V/m² where it is small.", "Where the asymmetry is near 1, Vzz's sign and axis say little.", "The remaining notes are on the crystal's structure and ground state.", "The crystal lies 6 meV per atom above another structure of this formula, one from the Materials Project in space group P6/mmm."]}, "run_times": {"this_property": ["r²SCAN single point with electric field gradients (6 atoms, 6,912 k-points): 6 s on 16 vCPUs (AMD EPYC).", "r²SCAN single point with electric field gradients (6 atoms, 3,200 k-points): 24 s on 4 vCPUs (Intel Xeon).", "r²SCAN single point (6 atoms, 1,536 k-points): 18 s on 4 vCPUs (Intel Xeon).", "Together these used 4.4 vCPU-minutes."]}}